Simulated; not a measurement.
{"formula": "Sc5MgSb6", "space_group": "C2/m", "property": "orbital make-up of the electronic states", "method": {"name": "r²SCAN+rVV10, with Löwdin's projections of the states", "program": "our DFT code", "known_error": "In our tests on 61 crystals, our DFT code and VASP agreed within 0.05 eV on a centre and 1 point on a share nine times in ten, but another choice of orbitals often changes a share by 10 to 60% of itself, and typically moves a centre by 0.1 eV, or by 0.3 for an early metal's d and 0.7 for a metal's p."}, "notes": ["Our DFT code projects the states on free atoms' orbitals, made orthogonal by Löwdin's method, and our own script averages over energy, so counts and shares are approximate.", "A shell's centre is the mean energy of the middle 80% of its filled states, over all its element's atoms, and its marks are the means around their 10% and 90% points. Its count includes its share of the bonds, so a formally empty shell has one too.", "Energies are from the Fermi level, and states are counted down to −17 eV. A shell may have gaps between its marks, so its centre is a mean and needn't be a level. Weight in a distant band can pull a mark far out, and the centre too.", "Densities of states are of both spins, and are converged to about 5%, except beside narrow peaks and in dips. Those at the Fermi level are averaged over about 0.1 eV, so beside a steep edge they take in its tail.", "The rest of the states lies in shells that aren't named, such as most elements' outer s, or in no orbital, as between the atoms. Most metals' empty p shells aren't projected on, so their neighbours' counts and shares take in part of that weight.", "The d shell of Sc is wide enough to take in part of the neighbours' states, so its weight in the filled states and at the Fermi level can be too high.", "These states are calculated without spin–orbit coupling, which would split Sb 5p."], "structure": {"cell": {"a": 7.2, "b": 12.47, "c": 7.196, "beta": 109.53}, "sites": [["Sc", "2a", 0, 0, 0], ["Sc", "4g", 0, 0.3342, 0], ["Sc", "4h", 0, 0.1671, 0.5], ["Mg", "2d", 0, 0.5, 0.5], ["Sb", "4i", 0.2474, 0, 0.7515], ["Sb", "8j", 0.248, 0.168, 0.249]], "relaxed_in": "r²SCAN+rVV10", "starting_structure": "a calculated one from the Alexandria database"}, "values": {"filled_shells": {"Sc 3d": {"electrons_per_atom": 1.8, "centre_eV": -1.81, "lower_mark_eV": null, "upper_mark_eV": -0.6}, "Sb 5s": {"electrons_per_atom": 1.6, "centre_eV": -8.92, "lower_mark_eV": -9.7, "upper_mark_eV": -7.3}, "Sb 5p": {"electrons_per_atom": 4.1, "centre_eV": -2.06, "lower_mark_eV": -3.7, "upper_mark_eV": -0.7}}, "states_at_the_fermi_level_per_eV_per_atom": 0.21, "mean_states_per_eV_per_atom_in_ranges_from_the_fermi_level": {"−1.5 to 0 eV": 0.8, "−0.3 to 0 eV": 0.33, "0 to 0.3 eV": 0.15, "0 to 1.5 eV": 0.26}, "shares_at_the_fermi_level_percent": {"Sb 5p": 63, "Sc 3d": 33, "Sb 5s": 1, "the rest": 3}, "states_at_the_fermi_level_per_eV_per_atom_of_its_element": {"Sc 3d": 0.16, "Sb 5s": 0.004, "Sb 5p": 0.26}}, "ground_state": {"method": "r²SCAN+rVV10", "program": "our DFT code", "energy_above_hull_meV_per_atom": 48, "magnetic_order": "none"}, "notes_on_the_results": {"notes": ["Part of Sc 3d lies far down, among the s bands, which pull its lower mark down to −6.0 eV, so that isn't given as a value.", "Within 1.5 eV of the Fermi level the density of states, per eV and atom and averaged over about 0.1 eV, is highest (1.51) at −1.40 eV. It stays above half of that from −1.78 to −0.78 eV, which reaches beyond those 1.5 eV. Within 1.5 eV of the Fermi level it is lowest (0.12) at +0.35 eV."]}, "run_times": {"this_property": ["Our DFT code, r²SCAN+rVV10 single point with density of states (12 atoms, 6×6×6 k-mesh, 1,210-point k-mesh for the density of states): 59 s on 16 vCPUs (AMD EPYC)."]}}